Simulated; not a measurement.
{"formula": "Zr6FeZn", "space_group": "I4/mmm", "property": "magnetic moments under pressure", "method": {"name": "r²SCAN, from cells of slightly less and more volume with the shape and atoms relaxed, at 0 K", "program": "dft", "known_error": "In our tests of r²SCAN on three strongly magnetic metals, the net moment's fall with pressure was within 12% of the measured one in two of them, but three times too small in YFe₂, and in 29 crystals whose d ln m/d ln V was 1 or more, another meta-GGA found no magnetic order in half, and typically differed by a factor of two in the rest."}, "notes": ["The remaining notes are on the crystal's structure and ground state.", "r²SCAN puts the magnetic metals Cr, Fe and Co too low in energy beside many of their compounds, so one that has been made can seem unstable, most of all where that element is among its competing phases.", "r²SCAN can give a metal moments that are too large, or that the real one lacks, and can choose the wrong order."], "structure": {"cell": {"a": 4.575, "c": 15.621}, "sites": [["Zr", "4e", 0, 0, 0.2494], ["Zr", "8g", 0, 0.5, 0.1087], ["Fe", "2a", 0, 0, 0], ["Zn", "2b", 0, 0, 0.5]], "relaxed_in": "r²SCAN", "starting_structure": "a calculated one from the Alexandria database"}, "values": {"log_moment_slope_with_log_volume": 2.03, "hydrostatic_bulk_modulus_GPa": 101}, "ground_state": {"method": "r²SCAN", "program": "dft", "energy_above_hull_meV_per_atom": 66, "magnetic_order": "antiferromagnetic"}, "notes_on_the_results": {"notes": ["With 2% less and more volume (steps of 0.02 in ln V), and the shape and atoms relaxed, in the same magnetic order, the pressure changes by +2.09 and −1.94 GPa, which is a bulk modulus of 101 GPa. Each 1% of volume changes a by 0.29% and c by 0.41%.", "The integral of the spin density's size, which is 0.44 μB per atom, changes by −3.96% when squeezed and by +4.18% when stretched, so d ln m/d ln V is 2.03."]}, "run_times": {"this_property": ["r²SCAN relaxation in a fixed cell, 5 runs (16 atoms, 256 k-points, spin-polarised): from 24 s to 27 s (both of those: 2 steps) on 16 vCPUs, summing to 2.1 min."]}}